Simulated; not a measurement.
{"property": "adsorption energy", "adsorbate": "Ta(NtBu)(NEt2)3", "adsorbate_name": "(tert-butylimido)tris(diethylamido)tantalum", "adsorbate_formula": "C16H39N4Ta", "surface": "bare Cu₂O(111)", "series": ["Adsorption of compounds of Ta on bare Cu₂O(111), changing the ligands", "Adsorption of Ta(NtBu)(NEt2)3 on bare oxides, changing the oxide"], "definition": "The energy of the slab with one adsorbate, less those of the relaxed clean slab and the free adsorbate, so that a negative one means binding. It has no zero-point, thermal or spin–orbit term.", "method": "Plane-wave PAW DFT, with a dipole correction and Gaussian smearing of 0.01 eV, extrapolated to none. r²SCAN+rVV10 relaxed the slabs at a cutoff of 570 eV with the Γ point. rev-vdW-DF2, RPBE-D3, HSE06-D3 and ωB97M-V are self-consistent single points on those structures, at 510 eV (570 for ωB97M-V). D3 is the dftd3 library's, with zero damping for RPBE and Becke–Johnson damping for HSE06. The free adsorbate is in a box, at Γ, relaxed from a conformer that the learned potential OrbMol chose. The DFT code's cutoffs are the middle of a smooth edge, and its single points have its search for lower electronic states. The slab's runs have no spin, and that with the adsorbate was tested for a magnetic state.", "slab": "The slab was cut from the bulk crystal, with 4 trilayers, of which the lowest 2 are held. Its back is bare and relaxed. Its cell has 32 O and 64 Cu, and one adsorbate on one side, which is 0.81 per nm².", "search": "The learned potential PET-MAD with D3 and another learned potential proposed poses from 240 starts and 48 further moves. DFT took a few steps in 10 trials, and went on to relax 4. The search was for the whole molecule, and didn't look for its reactions, whose products may lie much lower. Starts were put in contact, so a barrier may lie between the gas and a structure here.", "known_errors": "Against 25 measured energies of small molecules on bare MgO, TiO₂ and ZnO, r²SCAN+rVV10 passed our check. It missed them by 0.12 eV on average (20% of their mean), always binding too strongly, and changes between like cases by 0.08 eV (23%). The other methods' errors in the energies were 9% in rev-vdW-DF2, 17% in RPBE-D3, 24% in HSE06-D3 and 19% in ωB97M-V. None of those adsorbates had Ta, so this case counts as unchecked. In 76 adsorptions of molecules on silicon and, less often, its oxide and nitride, mostly weak ones, the mean differences from our values corrected to CCSD(T) were 8% (0.05 eV) for r²SCAN+rVV10, 10% for rev-vdW-DF2, 12% for ωB97M-V, 15% for RPBE-D3 and 17% for HSE06-D3. In 70 random cases, two searches that were at least as thorough as this one differed by over 0.05 eV in five (by up to 1.2 eV, or about 50%), and in a sixth only one of them found a minimum with the molecule whole. So a lower structure is missed in a few per cent or more. In 25 cases, 1.3 to 2 times the area moved the energy by 0.02 eV on average (1%), and 0.19 at most. In 27 cases on nine crystalline faces, a slab half as thick again moved it by 0.01 eV on average (1%) and 0.08 at most, but on rutile TiO₂(110) the thickness moved it by up to 0.3 eV (12%).", "notes": ["This is the stoichiometric face, whose singly bonded Cu have sunk sideways, 1.6 Å from their sites, and move easily. A face without them may be more stable, and wasn't tried.", "The energies here count from a higher, metastable form.", "Relaxed again without the slab, the molecule ended 0.01 eV below its first form in r²SCAN+rVV10, and the energies count from that lower one, which needn't be the lower in the other functionals."], "adsorption_energy_eV": {"r²SCAN+rVV10": -2.92, "rev-vdW-DF2": -2.31, "RPBE-D3": -3.11, "HSE06-D3": -3.23, "ωB97M-V": -3.02}, "agreement": "The 5 functionals agree on the sign. They span 0.92 eV, or 32% of r²SCAN+rVV10's value.", "log10_of_the_desorption_rate_per_s": {"about": "Only an estimate, which takes the binding energy for the barrier. Its prefactor of 1e16 per second is assumed, and could be off by two or three powers of ten. Each 0.1 eV of error in the energy is about another, and r²SCAN+rVV10 mostly binds too strongly, so the true rate is probably higher, and may lie outside the range. A reaction may come first.", "150 °C": {"r²SCAN+rVV10": -19, "range_over_the_functionals": [-22, -12]}, "300 °C": {"r²SCAN+rVV10": -10, "range_over_the_functionals": [-12, -4]}}, "in_r²SCAN+rVV10": {"geometry": {"about": "A bond here is a distance within 0.4 Å of the sum of two covalent radii, or 0.3 Å with H.", "binding": "Its Ta is bonded to 1 O of the surface; 1 of its N is bonded to 1 Cu of the surface; 1 of its H is bonded to 1 Cu of the surface.", "bonds_to_the_surface": {"adsorbate Ta (which had bonds to 4 N) to surface O (which had bonds to 3 Cu)": {"ang": [2.27], "bond_index_ICOBI": [0.32]}, "adsorbate N (which had bonds to 2 C and 1 Ta) to surface Cu (which had bonds to 1 O)": {"ang": [1.95], "bond_index_ICOBI": [0.39]}, "adsorbate H (which had bonds to 1 C) to surface Cu (which had bonds to 1 O)": {"ang": [1.72], "bond_index_ICOBI": [0.12]}}, "height_of_its_lowest_N_over_the_outermost_O_ang": 1.56, "its_most_changed_bonds_free_and_adsorbed_ang": {"Ta–N": [[2.009, 2.242], [1.999, 2.054], [1.992, 2.008], [1.779, 1.793]], "C–H": [[1.1, 1.175], [1.1, 1.12], [1.091, 1.084], [1.099, 1.093]], "C–N": [[1.458, 1.497], [1.46, 1.425], [1.458, 1.484], [1.458, 1.467]]}, "angles_free_and_adsorbed_deg": {"at its bonded N": [[113.3, 118.0, 127.9], [108.4, 111.9, 112.4]]}, "largest_move_in_the_slab_but_for_H_ang": {"Cu": 2.02}, "shortest_distance_to_its_periodic_images_ang": 2.53}, "parts_of_the_energy_eV": {"straining_the_slab": 0.74, "straining_the_adsorbate": 1.79, "between_its_periodic_images_without_the_slab": -0.11, "joining_the_two_in_those_shapes": -5.34}, "rVV10's_term_within_the_whole_eV": -1.41, "bader_charges_e": {"net_on_the_adsorbate's_atoms": 0.16, "at_its_closest_bonds_before_and_after": {"adsorbate Ta (which had bonds to 4 N)": [2.5, 2.54], "surface O (which had bonds to 3 Cu)": [-1.08, -1.19], "adsorbate N (which had bonds to 2 C and 1 Ta)": [-1.25, -1.17], "adsorbate H (which had bonds to 1 C)": [-0.02, -0.1]}}, "dipole_of_the_free_adsorbate_debye": 1.6, "shift_of_the_vacuum_level_on_adsorption_eV": -1.05, "other_relaxed_structures": [{"binding": "Its Ta is bonded to 1 O of the surface; 1 of its N is bonded to 1 Cu of the surface; 2 of its H are each bonded to 1 Cu of the surface.", "closest_bonds": ["adsorbate Ta (which had bonds to 4 N) to surface O (which had bonds to 3 Cu), 2.26 Å", "adsorbate N (which had bonds to 2 C and 1 Ta) to surface Cu (which had bonds to 1 O), 1.96 Å"], "energy_from_the_same_zero_eV": -2.92}, {"binding": "Its Ta is bonded to 1 O of the surface; 1 of its N is bonded to 1 Cu of the surface; 2 of its H are each bonded to 1 Cu of the surface; 2 of its C are each bonded to 1 Cu of the surface.", "closest_bonds": ["adsorbate Ta (which had bonds to 4 N) to surface O (which had bonds to 3 Cu), 2.19 Å", "adsorbate N (which had bonds to 2 C and 1 Ta) to surface Cu (which had bonds to 1 O), 1.97 Å"], "energy_from_the_same_zero_eV": -2.62}], "structure": {"about": "In Å, from the slab's nearest atom, with z along the outward normal.", "cell_ang": [[11.965, 0.0, 0.0], [-5.982, 10.362, 0.0], [0.0, 0.0, 33.0]], "adsorbate": ["Ta -2.80 -2.22 3.13", "C -3.81 -3.81 6.80", "C -2.62 -3.01 6.25", "C -2.57 -1.66 6.97", "C -1.35 -3.82 6.58", "N -2.74 -2.77 4.84", "H -4.76 -3.30 6.60", "H -3.72 -3.92 7.88", "H -3.86 -4.80 6.35", "H -2.48 -1.79 8.05", "H -3.48 -1.09 6.76", "H -1.72 -1.07 6.62", "H -0.44 -3.28 6.31", "H -1.35 -4.77 6.04", "H -1.30 -4.03 7.65", "C -6.92 -2.09 3.48", "C -5.63 -1.64 4.15", "N -4.58 -1.29 3.19", "C -4.91 -0.09 2.41", "C -5.31 1.13 3.24", "H -6.72 -2.92 2.79", "H -7.42 -1.30 2.92", "H -7.62 -2.45 4.24", "H -5.24 -2.43 4.78", "H -5.83 -0.79 4.81", "H -5.73 -0.31 1.68", "H -4.05 0.17 1.79", "H -6.28 1.00 3.72", "H -5.38 2.00 2.58", "H -4.56 1.33 4.01", "C -0.60 1.48 3.20", "C -0.98 0.20 2.48", "N -1.17 -0.97 3.27", "C -0.11 -1.14 4.26", "C 1.27 -1.36 3.65", "H -0.60 2.32 2.49", "H 0.40 1.44 3.64", "H -1.32 1.69 3.99", "H -0.11 0.01 1.71", "H -1.88 0.40 1.88", "H -0.08 -0.28 4.94", "H -0.37 -2.00 4.87", "H 1.63 -0.51 3.07", "H 2.00 -1.54 4.45", "H 1.28 -2.23 2.99", "C -0.48 -4.62 3.09", "C -1.88 -5.20 3.02", "N -2.84 -4.31 2.32", "C -4.20 -4.92 2.40", "C -4.81 -5.24 3.75", "H 0.22 -5.37 3.45", "H -0.44 -3.76 3.76", "H -0.13 -4.30 2.10", "H -2.24 -5.36 4.04", "H -1.86 -6.17 2.51", "H -4.89 -4.26 1.86", "H -4.18 -5.87 1.82", "H -5.82 -5.62 3.58", "H -4.25 -6.02 4.28", "H -4.87 -4.37 4.39"], "nearest_atoms_of_the_slab": ["Cu 0.00 0.00 0.00", "Cu -2.65 -4.47 0.38", "Cu -2.72 -0.13 -0.15", "O -2.76 -1.68 0.94", "Cu 0.25 -5.07 -0.03", "Cu -6.72 0.66 -0.15", "Cu -4.90 -7.19 -0.04", "Cu -6.29 -4.69 -0.08", "O -0.40 3.99 0.60", "O -5.95 3.63 0.70", "O -8.96 -1.04 0.80", "O 0.34 -3.22 -0.30", "Cu -1.54 -7.36 0.07", "Cu -4.30 -2.27 0.07", "Cu -4.54 2.71 0.07", "Cu -1.70 2.89 0.04", "O -3.04 1.70 -0.32", "O -6.02 -2.86 -0.29", "Cu -7.51 -1.80 0.04", "Cu 1.67 -2.00 0.07", "Cu -1.21 -2.32 0.16", "O -3.25 -7.96 -0.29", "Cu 2.84 0.63 0.18", "O -5.71 0.44 -1.74", "O 0.06 0.56 -1.79", "O -2.85 -4.78 -1.45"]}}, "orbital_levels_from_the_vacuum_eV": {"about": "A thin slab's edges differ from a thick crystal's, and may be those of either face. An empty level within 1.2 eV of the vacuum is left out.", "r²SCAN+rVV10": {"clean_slab_over_the_whole_zone": {"highest_filled": -5.16, "lowest_empty": -4.29}, "free_adsorbate": {"highest_filled": -4.69}, "with_the_adsorbate_on_the_mesh": {"highest_filled": -4.12, "lowest_empty": -3.21, "shares_of_those_on_the_adsorbate": [0.01, 0.01]}}, "HSE06": {"clean_slab_over_the_whole_zone": {"highest_filled": -5.8, "lowest_empty": -3.76}, "free_adsorbate": {"highest_filled": -5.3}, "with_the_adsorbate_on_the_mesh": {"highest_filled": -4.87, "lowest_empty": -2.82, "shares_of_those_on_the_adsorbate": [0.02, 0.02]}}}, "runs_below": "They are those on the slab with its adsorbate, and any that ran out of memory. The references' had like inputs, and are left out with their warnings. The first steps were stopped after six on purpose, which the DFT code can call a failure.", "run_times": ["relaxations with a learned potential, and not DFT (156 atoms): 86 s on one shared H100.", "search for poses with the learned potential PET-MAD-S 1.6.0 and D3 (156 atoms): 3,233 s on 16 vCPUs (AMD EPYC).", "r²SCAN+rVV10 first steps from several poses in the DFT code, 3 runs (156 atoms): 712 to 874 s each on 8 vCPUs (Intel Xeon).", "r²SCAN+rVV10 relaxation, 4 runs (156 atoms): 450 to 1,165 s each on 8 vCPUs (Intel Xeon).", "run in the DFT code that needed more memory, 6 runs: 335 to 844 s each on 8 vCPUs (AMD EPYC, Intel Xeon).", "r²SCAN+rVV10 single point, 3 runs (156 atoms): 290 to 681 s each on 16 vCPUs (AMD EPYC, Intel Xeon).", "rev-vdW-DF2 and RPBE single points (156 atoms): 97 s on 8 vCPUs (AMD EPYC).", "HSE06 single point (156 atoms): 948 s on 8 vCPUs (AMD EPYC).", "ωB97M-V single point (156 atoms): 2,763 s on 16 vCPUs (Intel Xeon)."]}